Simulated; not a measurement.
{"material": "amorphous Si₀.₆Zr₀.₄O₁.₇₁N₀.₁₉ on 4H-SiC", "family": "amorphous insulators on GaN and silicon carbide", "design": {"channel": "4H-SiC", "host": "Si", "guest": "Zr", "share": 0.4, "nitrogen": 0.1}, "what": "one periodic stack of amorphous Si₀.₆Zr₀.₄O₁.₇₁N₀.₁₉ and 4H-SiC(0001), with two interfaces", "formula": "Zr14C120H24N8O70Si141", "method": "Quenched from the melt with the learned potential PET-MAD, and partly relaxed in r²SCAN with the channel's inner planes held. The barriers use this stack's line-up, HSE06 edges for the channel, and dielectric-dependent PBE0 edges for the vibrating glass. The channel is two mirrored halves, whose backs are capped with hydrogen and face each other across a gap.", "check_against_measurements": {"summary": "Barriers for holes were compared with 18 photoemission values from three groups, mostly of simple oxides on GaN. A change of insulator within one group's values was 0.63 eV off, against 1.03 eV for predicting no change, but among the metal oxides alone it was hardly better than predicting no change. Barriers for electrons failed the same check (1.6 eV off, no better than no change), and oxynitrides, the interface's own dipole and the other properties are unchecked.", "properties": {"barrier for holes": {"bar": "missed, with an error in a change of 0.63 eV, where 0.5 was allowed and predicting no change gives 1.03", "least_change_taken_as_resolved": "0.65 eV"}}, "failed": {"barrier for electrons": "an error in a change of 1.63 eV, against a bar of 0.50 and 1.60 for predicting no change"}}, "known_limit": "Against 12 measured cases on GaN and SiC, ten of this method's conduction edges were within about 0.8 eV, as often high as low. MgO's was about 3 eV too low, and that of an oxide of Al and Ti 1.5 eV too high. So a change in the barrier for electrons between insulators was no better than predicting none.", "caveats": ["By our own rule, a cell is partly crystallised if its cations' strongest Bragg peak is over half a perfect crystal's. Glassy ones have 0.15 to 0.4 of it, and some lie between.", "The hybrid's gaps of these glasses can miss those of real films by about 2 eV either way. Silica's is 9.9 eV against a measured 8.9 (Afanas'ev and Stesmans, 2000), and MgO's barriers on GaN are 2.3 eV for holes and 0.1 for electrons, against a measured 1.2 and 2.8 (Supardan and colleagues, 2019)."], "against_photoemission": "This very pair wasn't compared. In the check's SiO₂ on 4H-SiC, the insulator's conduction edge over the channel's valence edge is 0.13 eV above one group's measured value, and the barrier for holes is 0.88 eV above one group's measured value. Nitrogen moves the valence edge, and this design may miss by another amount.", "quench_ps": 13.8, "partly_crystallised": false, "strongest_bragg_peak_of_the_cations": 0.296, "barriers_ev": {"electrons": 2.083, "holes": 1.413}, "r2scan_gap_at_one_k_point_ev": 2.924, "largest_force_left_ev_angstrom": 0.128, "structure_from_learned_potential": {"lattice_angstrom": [[9.228, 5.328, 0.0], [-9.228, 5.328, 0.0], [0.0, 0.0, 44.901]], "sites_fractional": [["Si", 0.0012, 0.5037, 0.6095], ["Si", 0.165, 0.8347, 0.6105], ["Si", 0.9948, 0.989, 0.613], ["Si", 0.1626, 0.3361, 0.6122], ["Si", 0.3277, 0.6649, 0.6103], ["Si", 0.3355, 0.1673, 0.6115], ["Si", 0.4945, 0.4952, 0.6073], ["Si", 0.6585, 0.8266, 0.6086], ["Si", 0.5032, 0.0019, 0.6116], ["Si", 0.6665, 0.3368, 0.61], ["Si", 0.8226, 0.6638, 0.609], ["Si", 0.8292, 0.1647, 0.6114], ["C", 0.1661, 0.6689, 0.5959], ["C", 0.3346, 0.0001, 0.5974], ["C", 0.1628, 0.1646, 0.5999], ["C", 0.3282, 0.4986, 0.5962], ["C", 0.4951, 0.8326, 0.5967], ["C", 0.4979, 0.3309, 0.5953], ["C", 0.6606, 0.6641, 0.5938], ["C", 0.8307, 0.9966, 0.5982], ["C", 0.6658, 0.1676, 0.5966], ["C", 0.8335, 0.5021, 0.5965], ["C", 0.9956, 0.8286, 0.5962], ["C", 0.9959, 0.332, 0.5971], ["Si", 0.1667, 0.6674, 0.554], ["Si", 0.3341, 0.0002, 0.5548], ["Si", 0.1657, 0.1663, 0.5556], ["Si", 0.3319, 0.4996, 0.5541], ["Si", 0.4987, 0.8332, 0.5543], ["Si", 0.4995, 0.3324, 0.5538], ["Si", 0.666, 0.6665, 0.553], ["Si", 0.8335, 0.9996, 0.5549], ["Si", 0.6663, 0.1667, 0.5545], ["Si", 0.8336, 0.5005, 0.5541], ["Si", 0.9992, 0.8325, 0.5543], ["Si", 0.9991, 0.3327, 0.5546], ["C", 0.1667, 0.5, 0.5403], ["C", 0.3333, 0.8333, 0.5403], ["C", 0.1667, 1.0, 0.5403], ["C", 0.3333, 0.3333, 0.5403], ["C", 0.5, 0.6667, 0.5403], ["C", 0.5, 0.1667, 0.5403], ["C", 0.6667, 0.5, 0.5403], ["C", 0.8333, 0.8333, 0.5403], ["C", 0.6667, 1.0, 0.5403], ["C", 0.8333, 0.3333, 0.5403], ["C", 0.0, 0.6667, 0.5403], ["C", 0.0, 0.1667, 0.5403], ["Si", 0.1667, 0.5, 0.4982], ["Si", 0.3333, 0.8333, 0.4982], ["Si", 0.1667, 1.0, 0.4982], ["Si", 0.3333, 0.3333, 0.4982], ["Si", 0.5, 0.6667, 0.4982], ["Si", 0.5, 0.1667, 0.4982], ["Si", 0.6667, 0.5, 0.4982], ["Si", 0.8333, 0.8333, 0.4982], ["Si", 0.6667, 1.0, 0.4982], ["Si", 0.8333, 0.3333, 0.4982], ["Si", 0.0, 0.6667, 0.4982], ["Si", 0.0, 0.1667, 0.4982], ["C", 0.1667, 0.6667, 0.4841], ["C", 0.3333, 0.0, 0.4841], ["C", 0.1667, 0.1667, 0.4841], ["C", 0.3333, 0.5, 0.4841], ["C", 0.5, 0.8333, 0.4841], ["C", 0.5, 0.3333, 0.4841], ["C", 0.6667, 0.6667, 0.4841], ["C", 0.8333, 0.0, 0.4841], ["C", 0.6667, 0.1667, 0.4841], ["C", 0.8333, 0.5, 0.4841], ["C", 0.0, 0.8333, 0.4841], ["C", 0.0, 0.3333, 0.4841], ["Si", 0.1667, 0.6667, 0.4421], ["Si", 0.3333, 0.0, 0.4421], ["Si", 0.1667, 0.1667, 0.4421], ["Si", 0.3333, 0.5, 0.4421], ["Si", 0.5, 0.8333, 0.4421], ["Si", 0.5, 0.3333, 0.4421], ["Si", 0.6667, 0.6667, 0.4421], ["Si", 0.8333, 0.0, 0.4421], ["Si", 0.6667, 0.1667, 0.4421], ["Si", 0.8333, 0.5, 0.4421], ["Si", 0.0, 0.8333, 0.4421], ["Si", 0.0, 0.3333, 0.4421], ["C", 1.0, 0.5, 0.4282], ["C", 0.1667, 0.8333, 0.4282], ["C", 0.0, 0.0, 0.4282], ["C", 0.1667, 0.3333, 0.4282], ["C", 0.3333, 0.6667, 0.4282], ["C", 0.3333, 0.1667, 0.4282], ["C", 0.5, 0.5, 0.4282], ["C", 0.6667, 0.8333, 0.4282], ["C", 0.5, 1.0, 0.4282], ["C", 0.6667, 0.3333, 0.4282], ["C", 0.8333, 0.6667, 0.4282], ["C", 0.8333, 0.1667, 0.4282], ["Si", 1.0, 0.5, 0.386], ["Si", 0.1667, 0.8333, 0.386], ["Si", 0.0, 0.0, 0.386], ["Si", 0.1667, 0.3333, 0.386], ["Si", 0.3333, 0.6667, 0.386], ["Si", 0.3333, 0.1667, 0.386], ["Si", 0.5, 0.5, 0.386], ["Si", 0.6667, 0.8333, 0.386], ["Si", 0.5, 1.0, 0.386], ["Si", 0.6667, 0.3333, 0.386], ["Si", 0.8333, 0.6667, 0.386], ["Si", 0.8333, 0.1667, 0.386], ["C", 0.1667, 0.6667, 0.372], ["C", 0.3333, 0.0, 0.372], ["C", 0.1667, 0.1667, 0.372], ["C", 0.3333, 0.5, 0.372], ["C", 0.5, 0.8333, 0.372], ["C", 0.5, 0.3333, 0.372], ["C", 0.6667, 0.6667, 0.372], ["C", 0.8333, 0.0, 0.372], ["C", 0.6667, 0.1667, 0.372], ["C", 0.8333, 0.5, 0.372], ["C", 0.0, 0.8333, 0.372], ["C", 0.0, 0.3333, 0.372], ["H", 0.1667, 0.6667, 0.3481], ["H", 0.3333, 0.0, 0.3481], ["H", 0.1667, 0.1667, 0.3481], ["H", 0.3333, 0.5, 0.3481], ["H", 0.5, 0.8333, 0.3481], ["H", 0.5, 0.3333, 0.3481], ["H", 0.6667, 0.6667, 0.3481], ["H", 0.8333, 0.0, 0.3481], ["H", 0.6667, 0.1667, 0.3481], ["H", 0.8333, 0.5, 0.3481], ["H", 0.0, 0.8333, 0.3481], ["H", 0.0, 0.3333, 0.3481], ["Si", 0.0062, 0.5106, 0.9997], ["Si", 0.1729, 0.8402, 0.9981], ["Si", 0.004, 0.0139, 0.0], ["Si", 0.1701, 0.3433, 0.0004], ["Si", 0.3376, 0.6755, 0.0024], ["Si", 0.3381, 0.1735, 0.0009], ["Si", 0.4986, 0.504, 0.0013], ["Si", 0.6612, 0.841, 0.0017], ["Si", 0.5, 0.0115, 0.0019], ["Si", 0.6742, 0.3423, 0.9992], ["Si", 0.8216, 0.6739, 0.9961], ["Si", 0.8313, 0.166, 0.9978], ["C", 0.1697, 0.6736, 0.0149], ["C", 0.3313, 0.0058, 0.015], ["C", 0.171, 0.1754, 0.0143], ["C", 0.3344, 0.5069, 0.0149], ["C", 0.4987, 0.8422, 0.0157], ["C", 0.5048, 0.3388, 0.014], ["C", 0.663, 0.6732, 0.0144], ["C", 0.8336, 0.0041, 0.0138], ["C", 0.6723, 0.1746, 0.0137], ["C", 0.8373, 0.5124, 0.0121], ["C", 0.999, 0.8392, 0.0098], ["C", 0.9977, 0.3364, 0.0122], ["Si", 0.1672, 0.668, 0.0564], ["Si", 0.3324, 0.0005, 0.0564], ["Si", 0.1674, 0.1678, 0.0563], ["Si", 0.3333, 0.501, 0.0567], ["Si", 0.4994, 0.8345, 0.057], ["Si", 0.5011, 0.3339, 0.0561], ["Si", 0.6665, 0.6677, 0.0562], ["Si", 0.8336, 0.0009, 0.0561], ["Si", 0.6685, 0.1686, 0.0559], ["Si", 0.8341, 0.5029, 0.0552], ["Si", 0.9994, 0.8338, 0.0546], ["Si", 0.9989, 0.3334, 0.0554], ["C", 0.1667, 0.5, 0.07], ["C", 0.3333, 0.8333, 0.07], ["C", 0.1667, 1.0, 0.07], ["C", 0.3333, 0.3333, 0.07], ["C", 0.5, 0.6667, 0.07], ["C", 0.5, 0.1667, 0.07], ["C", 0.6667, 0.5, 0.07], ["C", 0.8333, 0.8333, 0.07], ["C", 0.6667, 1.0, 0.07], ["C", 0.8333, 0.3333, 0.07], ["C", 0.0, 0.6667, 0.07], ["C", 0.0, 0.1667, 0.07], ["Si", 0.1667, 0.5, 0.1122], ["Si", 0.3333, 0.8333, 0.1122], ["Si", 0.1667, 1.0, 0.1122], ["Si", 0.3333, 0.3333, 0.1122], ["Si", 0.5, 0.6667, 0.1122], ["Si", 0.5, 0.1667, 0.1122], ["Si", 0.6667, 0.5, 0.1122], ["Si", 0.8333, 0.8333, 0.1122], ["Si", 0.6667, 1.0, 0.1122], ["Si", 0.8333, 0.3333, 0.1122], ["Si", 0.0, 0.6667, 0.1122], ["Si", 0.0, 0.1667, 0.1122], ["C", 0.1667, 0.6667, 0.1262], ["C", 0.3333, 0.0, 0.1262], ["C", 0.1667, 0.1667, 0.1262], ["C", 0.3333, 0.5, 0.1262], ["C", 0.5, 0.8333, 0.1262], ["C", 0.5, 0.3333, 0.1262], ["C", 0.6667, 0.6667, 0.1262], ["C", 0.8333, 0.0, 0.1262], ["C", 0.6667, 0.1667, 0.1262], ["C", 0.8333, 0.5, 0.1262], ["C", 0.0, 0.8333, 0.1262], ["C", 0.0, 0.3333, 0.1262], ["Si", 0.1667, 0.6667, 0.1682], ["Si", 0.3333, 0.0, 0.1682], ["Si", 0.1667, 0.1667, 0.1682], ["Si", 0.3333, 0.5, 0.1682], ["Si", 0.5, 0.8333, 0.1682], ["Si", 0.5, 0.3333, 0.1682], ["Si", 0.6667, 0.6667, 0.1682], ["Si", 0.8333, 0.0, 0.1682], ["Si", 0.6667, 0.1667, 0.1682], ["Si", 0.8333, 0.5, 0.1682], ["Si", 0.0, 0.8333, 0.1682], ["Si", 0.0, 0.3333, 0.1682], ["C", 1.0, 0.5, 0.1821], ["C", 0.1667, 0.8333, 0.1821], ["C", 0.0, 0.0, 0.1821], ["C", 0.1667, 0.3333, 0.1821], ["C", 0.3333, 0.6667, 0.1821], ["C", 0.3333, 0.1667, 0.1821], ["C", 0.5, 0.5, 0.1821], ["C", 0.6667, 0.8333, 0.1821], ["C", 0.5, 1.0, 0.1821], ["C", 0.6667, 0.3333, 0.1821], ["C", 0.8333, 0.6667, 0.1821], ["C", 0.8333, 0.1667, 0.1821], ["Si", 1.0, 0.5, 0.2243], ["Si", 0.1667, 0.8333, 0.2243], ["Si", 0.0, 0.0, 0.2243], ["Si", 0.1667, 0.3333, 0.2243], ["Si", 0.3333, 0.6667, 0.2243], ["Si", 0.3333, 0.1667, 0.2243], ["Si", 0.5, 0.5, 0.2243], ["Si", 0.6667, 0.8333, 0.2243], ["Si", 0.5, 1.0, 0.2243], ["Si", 0.6667, 0.3333, 0.2243], ["Si", 0.8333, 0.6667, 0.2243], ["Si", 0.8333, 0.1667, 0.2243], ["C", 0.1667, 0.6667, 0.2383], ["C", 0.3333, 0.0, 0.2383], ["C", 0.1667, 0.1667, 0.2383], ["C", 0.3333, 0.5, 0.2383], ["C", 0.5, 0.8333, 0.2383], ["C", 0.5, 0.3333, 0.2383], ["C", 0.6667, 0.6667, 0.2383], ["C", 0.8333, 0.0, 0.2383], ["C", 0.6667, 0.1667, 0.2383], ["C", 0.8333, 0.5, 0.2383], ["C", 0.0, 0.8333, 0.2383], ["C", 0.0, 0.3333, 0.2383], ["H", 0.1667, 0.6667, 0.2622], ["H", 0.3333, 0.0, 0.2622], ["H", 0.1667, 0.1667, 0.2622], ["H", 0.3333, 0.5, 0.2622], ["H", 0.5, 0.8333, 0.2622], ["H", 0.5, 0.3333, 0.2622], ["H", 0.6667, 0.6667, 0.2622], ["H", 0.8333, 0.0, 0.2622], ["H", 0.6667, 0.1667, 0.2622], ["H", 0.8333, 0.5, 0.2622], ["H", 0.0, 0.8333, 0.2622], ["H", 0.0, 0.3333, 0.2622], ["O", 0.8482, 0.4759, 0.7286], ["Zr", 0.5813, 0.1604, 0.8723], ["O", 0.8156, 0.1538, 0.648], ["Zr", 0.5037, 0.2524, 0.6802], ["O", 0.3896, 0.3443, 0.7069], ["Si", 0.1501, 0.4936, 0.6674], ["O", 0.2954, 0.2757, 0.896], ["O", 0.5751, 0.5314, 0.748], ["O", 0.825, 0.1388, 0.9604], ["O", 0.0542, 0.4249, 0.8775], ["O", 0.6742, 0.2175, 0.6893], ["O", 0.0125, 0.4205, 0.6927], ["Zr", 0.0104, 0.5923, 0.8854], ["O", 0.2491, 0.708, 0.8096], ["O", 0.3583, 0.1756, 0.6474], ["O", 0.6252, 0.4766, 0.9193], ["Zr", 0.4058, 0.7709, 0.8792], ["Zr", 0.4549, 0.7623, 0.6865], ["O", 0.5784, 0.2116, 0.9164], ["O", 0.6484, 0.4576, 0.6952], ["O", 0.345, 0.6876, 0.9639], ["O", 0.51, 0.7917, 0.7414], ["N", 0.2009, 0.8335, 0.9606], ["O", 0.7327, 0.8466, 0.832], ["O", 0.9491, 0.3206, 0.7656], ["O", 0.1207, 0.9784, 0.6968], ["O", 0.7882, 0.1816, 0.8775], ["O", 0.5995, 0.3001, 0.8421], ["Si", 0.6939, 0.3758, 0.9276], ["O", 0.5532, 0.9675, 0.8559], ["O", 0.5029, 0.5002, 0.6437], ["N", 0.1476, 0.8954, 0.8134], ["O", 0.7887, 0.0311, 0.7526], ["O", 0.29, 0.894, 0.7596], ["O", 0.1397, 0.5961, 0.7536], ["Si", 0.2585, 0.1394, 0.8735], ["O", 0.3659, 0.0752, 0.8832], ["O", 0.7727, 0.6709, 0.9607], ["O", 0.1638, 0.8481, 0.6467], ["Zr", 0.1271, 0.4155, 0.7331], ["O", 0.9646, 0.7044, 0.6849], ["Si", 0.012, 0.9138, 0.9028], ["Zr", 0.8588, 0.488, 0.685], ["O", 0.9817, 0.1636, 0.8543], ["O", 0.1568, 0.0418, 0.7651], ["O", 0.0218, 0.5178, 0.6461], ["O", 0.8753, 0.9377, 0.917], ["Zr", 0.2035, 0.1384, 0.7246], ["O", 0.4801, 0.3847, 0.7967], ["Si", 0.6406, 0.9604, 0.7337], ["Zr", 0.7715, 0.0468, 0.8381], ["Si", 0.3959, 0.976, 0.7307], ["O", 0.7559, 0.4545, 0.7957], ["O", 0.0441, 0.535, 0.9637], ["Zr", 0.0901, 0.0544, 0.825], ["O", 0.267, 0.5524, 0.6964], ["O", 0.9694, 0.7475, 0.9023], ["O", 0.6304, 0.7901, 0.6449], ["Si", 0.596, 0.6827, 0.8306], ["O", 0.0142, 0.0616, 0.9639], ["N", 0.5441, 0.6812, 0.9198], ["N", 0.5752, 0.6508, 0.6936], ["O", 0.0767, 0.2163, 0.7234], ["Si", 0.1445, 0.8881, 0.7754], ["N", 0.0824, 0.9974, 0.8698], ["O", 0.9995, 0.7425, 0.7656], ["N", 0.4649, 0.8907, 0.9184], ["O", 0.2344, 0.7814, 0.8637], ["O", 0.6972, 0.3568, 0.9634], ["Si", 0.967, 0.2562, 0.8818], ["O", 0.9968, 0.6232, 0.8409], ["Si", 0.624, 0.4229, 0.8174], ["O", 0.6745, 0.3536, 0.6458], ["O", 0.6395, 0.8559, 0.966], ["Si", 0.9038, 0.0726, 0.939], ["Si", 0.0528, 0.8645, 0.6699], ["O", 0.5006, 0.0338, 0.9668], ["Zr", 0.3357, 0.6854, 0.7722], ["N", 0.6562, 0.9586, 0.6961], ["Si", 0.512, 0.7906, 0.9402], ["Si", 0.155, 0.7562, 0.8307], ["Zr", 0.9219, 0.5284, 0.7676], ["Si", 0.4637, 0.5, 0.7757], ["O", 0.1579, 0.0166, 0.924], ["O", 0.1919, 0.6522, 0.9139], ["O", 0.3923, 0.1154, 0.7171], ["Zr", 0.3691, 0.0115, 0.9333], ["O", 0.1868, 0.3555, 0.9644], ["O", 0.7421, 0.1391, 0.8031], ["O", 0.16, 0.3656, 0.6482], ["O", 0.9848, 0.947, 0.6486], ["O", 0.6525, 0.5691, 0.8352], ["O", 0.3518, 0.8581, 0.7045], ["Si", 0.6157, 0.5971, 0.9393], ["Si", 0.6342, 0.6473, 0.6593], ["O", 0.3432, 0.1768, 0.9637], ["O", 0.493, 0.4996, 0.9652], ["Si", 0.6793, 0.0868, 0.6717], ["O", 0.2814, 0.2015, 0.8394], ["N", 0.3061, 0.4783, 0.7623], ["Zr", 0.2231, 0.2321, 0.9367], ["O", 0.4731, 0.6666, 0.8535], ["O", 0.8394, 0.4363, 0.9085], ["O", 0.9533, 0.0994, 0.7995], ["O", 0.5176, 0.6506, 0.7967], ["O", 0.0057, 0.2088, 0.9156], ["Si", 0.8637, 0.1545, 0.7785], ["O", 0.782, 0.6547, 0.6452], ["Si", 0.1852, 0.6757, 0.9489], ["O", 0.5294, 0.0049, 0.6487], ["O", 0.5586, 0.0485, 0.7439], ["O", 0.3083, 0.654, 0.6474], ["Si", 0.5399, 0.5022, 0.713]]}, "structure_after_r2scan": {"lattice_angstrom": [[9.228, 5.328, 0.0], [-9.228, 5.328, 0.0], [0.0, 0.0, 44.901]], "sites_fractional": [["Si", 0.0013, 0.5002, 0.6096], ["Si", 0.1652, 0.8319, 0.6104], ["Si", 0.9958, 0.9864, 0.6133], ["Si", 0.1634, 0.3327, 0.6117], ["Si", 0.3278, 0.6618, 0.6101], ["Si", 0.3362, 0.165, 0.6117], ["Si", 0.4952, 0.4928, 0.6073], ["Si", 0.6586, 0.8235, 0.6088], ["Si", 0.5036, 0.9995, 0.6116], ["Si", 0.667, 0.3335, 0.6101], ["Si", 0.8237, 0.6615, 0.6087], ["Si", 0.8297, 0.1614, 0.6113], ["C", 0.1659, 0.6662, 0.5959], ["C", 0.3347, 0.9977, 0.5975], ["C", 0.1634, 0.1619, 0.5998], ["C", 0.3291, 0.4962, 0.5959], ["C", 0.4956, 0.8303, 0.5969], ["C", 0.4985, 0.3286, 0.5953], ["C", 0.6612, 0.662, 0.5937], ["C", 0.8312, 0.9937, 0.5983], ["C", 0.6663, 0.165, 0.5965], ["C", 0.8338, 0.4994, 0.5965], ["C", 0.9963, 0.8267, 0.5961], ["C", 0.9962, 0.3291, 0.597], ["Si", 0.1666, 0.6669, 0.5541], ["Si", 0.3342, 0.9998, 0.5549], ["Si", 0.1658, 0.1657, 0.5557], ["Si", 0.3322, 0.4993, 0.5541], ["Si", 0.4987, 0.8328, 0.5544], ["Si", 0.4996, 0.3319, 0.5539], ["Si", 0.666, 0.6662, 0.553], ["Si", 0.8335, 0.9988, 0.5551], ["Si", 0.6663, 0.1664, 0.5545], ["Si", 0.8338, 0.5, 0.5542], ["Si", 0.9992, 0.8321, 0.5543], ["Si", 0.999, 0.3322, 0.5547], ["C", 0.1667, 0.5, 0.5403], ["C", 0.3333, 0.8333, 0.5403], ["C", 0.1667, 1.0, 0.5403], ["C", 0.3333, 0.3333, 0.5403], ["C", 0.5, 0.6667, 0.5403], ["C", 0.5, 0.1667, 0.5403], ["C", 0.6667, 0.5, 0.5403], ["C", 0.8333, 0.8333, 0.5403], ["C", 0.6667, 1.0, 0.5403], ["C", 0.8333, 0.3333, 0.5403], ["C", 0.0, 0.6667, 0.5403], ["C", 0.0, 0.1667, 0.5403], ["Si", 0.1667, 0.5, 0.4982], ["Si", 0.3333, 0.8333, 0.4982], ["Si", 0.1667, 1.0, 0.4982], ["Si", 0.3333, 0.3333, 0.4982], ["Si", 0.5, 0.6667, 0.4982], ["Si", 0.5, 0.1667, 0.4982], ["Si", 0.6667, 0.5, 0.4982], ["Si", 0.8333, 0.8333, 0.4982], ["Si", 0.6667, 1.0, 0.4982], ["Si", 0.8333, 0.3333, 0.4982], ["Si", 0.0, 0.6667, 0.4982], ["Si", 0.0, 0.1667, 0.4982], ["C", 0.1667, 0.6667, 0.4841], ["C", 0.3333, 0.0, 0.4841], ["C", 0.1667, 0.1667, 0.4841], ["C", 0.3333, 0.5, 0.4841], ["C", 0.5, 0.8333, 0.4841], ["C", 0.5, 0.3333, 0.4841], ["C", 0.6667, 0.6667, 0.4841], ["C", 0.8333, 0.0, 0.4841], ["C", 0.6667, 0.1667, 0.4841], ["C", 0.8333, 0.5, 0.4841], ["C", 0.0, 0.8333, 0.4841], ["C", 0.0, 0.3333, 0.4841], ["Si", 0.1667, 0.6667, 0.4421], ["Si", 0.3333, 0.0, 0.4421], ["Si", 0.1667, 0.1667, 0.4421], ["Si", 0.3333, 0.5, 0.4421], ["Si", 0.5, 0.8333, 0.4421], ["Si", 0.5, 0.3333, 0.4421], ["Si", 0.6667, 0.6667, 0.4421], ["Si", 0.8333, 0.0, 0.4421], ["Si", 0.6667, 0.1667, 0.4421], ["Si", 0.8333, 0.5, 0.4421], ["Si", 0.0, 0.8333, 0.4421], ["Si", 0.0, 0.3333, 0.4421], ["C", 1.0, 0.5, 0.4282], ["C", 0.1667, 0.8333, 0.4282], ["C", 0.0, 0.0, 0.4282], ["C", 0.1667, 0.3333, 0.4282], ["C", 0.3333, 0.6667, 0.4282], ["C", 0.3333, 0.1667, 0.4282], ["C", 0.5, 0.5, 0.4282], ["C", 0.6667, 0.8333, 0.4282], ["C", 0.5, 1.0, 0.4282], ["C", 0.6667, 0.3333, 0.4282], ["C", 0.8333, 0.6667, 0.4282], ["C", 0.8333, 0.1667, 0.4282], ["Si", 1.0, 0.5, 0.386], ["Si", 0.1667, 0.8333, 0.386], ["Si", 0.0, 0.0, 0.386], ["Si", 0.1667, 0.3333, 0.386], ["Si", 0.3333, 0.6667, 0.386], ["Si", 0.3333, 0.1667, 0.386], ["Si", 0.5, 0.5, 0.386], ["Si", 0.6667, 0.8333, 0.386], ["Si", 0.5, 1.0, 0.386], ["Si", 0.6667, 0.3333, 0.386], ["Si", 0.8333, 0.6667, 0.386], ["Si", 0.8333, 0.1667, 0.386], ["C", 0.1667, 0.6667, 0.372], ["C", 0.3333, 0.0, 0.372], ["C", 0.1667, 0.1667, 0.372], ["C", 0.3333, 0.5, 0.372], ["C", 0.5, 0.8333, 0.372], ["C", 0.5, 0.3333, 0.372], ["C", 0.6667, 0.6667, 0.372], ["C", 0.8333, 0.0, 0.372], ["C", 0.6667, 0.1667, 0.372], ["C", 0.8333, 0.5, 0.372], ["C", 0.0, 0.8333, 0.372], ["C", 0.0, 0.3333, 0.372], ["H", 0.1667, 0.6667, 0.3481], ["H", 0.3333, 0.0, 0.3481], ["H", 0.1667, 0.1667, 0.3481], ["H", 0.3333, 0.5, 0.3481], ["H", 0.5, 0.8333, 0.3481], ["H", 0.5, 0.3333, 0.3481], ["H", 0.6667, 0.6667, 0.3481], ["H", 0.8333, 0.0, 0.3481], ["H", 0.6667, 0.1667, 0.3481], ["H", 0.8333, 0.5, 0.3481], ["H", 0.0, 0.8333, 0.3481], ["H", 0.0, 0.3333, 0.3481], ["Si", 0.0061, 0.5061, 0.9998], ["Si", 0.1736, 0.8355, 0.9979], ["Si", 0.0047, 0.0093, 0.0002], ["Si", 0.1709, 0.3391, 1.0], ["Si", 0.3383, 0.6712, 0.0026], ["Si", 0.3382, 0.1697, 0.0008], ["Si", 0.5001, 0.5009, 0.0012], ["Si", 0.6622, 0.8373, 0.0019], ["Si", 0.5011, 0.0084, 0.0016], ["Si", 0.6747, 0.3385, 0.9988], ["Si", 0.8227, 0.6703, 0.9962], ["Si", 0.8324, 0.162, 0.9976], ["C", 0.17, 0.6696, 0.0149], ["C", 0.3322, 0.0024, 0.0148], ["C", 0.1713, 0.1719, 0.0143], ["C", 0.3353, 0.5032, 0.0148], ["C", 0.4994, 0.8392, 0.0156], ["C", 0.5054, 0.3357, 0.0137], ["C", 0.6641, 0.6703, 0.0145], ["C", 0.8345, 0.0008, 0.0139], ["C", 0.6732, 0.1716, 0.0135], ["C", 0.8375, 0.5087, 0.0121], ["C", 0.0002, 0.8358, 0.0098], ["C", 0.9986, 0.333, 0.0121], ["Si", 0.1672, 0.6674, 0.0564], ["Si", 0.3324, 0.9999, 0.0563], ["Si", 0.1676, 0.1674, 0.0561], ["Si", 0.3334, 0.5003, 0.0565], ["Si", 0.4994, 0.8341, 0.0569], ["Si", 0.5012, 0.3333, 0.0559], ["Si", 0.6665, 0.6672, 0.0561], ["Si", 0.8335, 0.0002, 0.056], ["Si", 0.6687, 0.168, 0.0557], ["Si", 0.8341, 0.5021, 0.0551], ["Si", 0.9997, 0.8331, 0.0546], ["Si", 0.9989, 0.3326, 0.0552], ["C", 0.1667, 0.5, 0.07], ["C", 0.3333, 0.8333, 0.07], ["C", 0.1667, 1.0, 0.07], ["C", 0.3333, 0.3333, 0.07], ["C", 0.5, 0.6667, 0.07], ["C", 0.5, 0.1667, 0.07], ["C", 0.6667, 0.5, 0.07], ["C", 0.8333, 0.8333, 0.07], ["C", 0.6667, 1.0, 0.07], ["C", 0.8333, 0.3333, 0.07], ["C", 0.0, 0.6667, 0.07], ["C", 0.0, 0.1667, 0.07], ["Si", 0.1667, 0.5, 0.1122], ["Si", 0.3333, 0.8333, 0.1122], ["Si", 0.1667, 1.0, 0.1122], ["Si", 0.3333, 0.3333, 0.1122], ["Si", 0.5, 0.6667, 0.1122], ["Si", 0.5, 0.1667, 0.1122], ["Si", 0.6667, 0.5, 0.1122], ["Si", 0.8333, 0.8333, 0.1122], ["Si", 0.6667, 1.0, 0.1122], ["Si", 0.8333, 0.3333, 0.1122], ["Si", 0.0, 0.6667, 0.1122], ["Si", 0.0, 0.1667, 0.1122], ["C", 0.1667, 0.6667, 0.1262], ["C", 0.3333, 0.0, 0.1262], ["C", 0.1667, 0.1667, 0.1262], ["C", 0.3333, 0.5, 0.1262], ["C", 0.5, 0.8333, 0.1262], ["C", 0.5, 0.3333, 0.1262], ["C", 0.6667, 0.6667, 0.1262], ["C", 0.8333, 0.0, 0.1262], ["C", 0.6667, 0.1667, 0.1262], ["C", 0.8333, 0.5, 0.1262], ["C", 0.0, 0.8333, 0.1262], ["C", 0.0, 0.3333, 0.1262], ["Si", 0.1667, 0.6667, 0.1682], ["Si", 0.3333, 0.0, 0.1682], ["Si", 0.1667, 0.1667, 0.1682], ["Si", 0.3333, 0.5, 0.1682], ["Si", 0.5, 0.8333, 0.1682], ["Si", 0.5, 0.3333, 0.1682], ["Si", 0.6667, 0.6667, 0.1682], ["Si", 0.8333, 0.0, 0.1682], ["Si", 0.6667, 0.1667, 0.1682], ["Si", 0.8333, 0.5, 0.1682], ["Si", 0.0, 0.8333, 0.1682], ["Si", 0.0, 0.3333, 0.1682], ["C", 1.0, 0.5, 0.1821], ["C", 0.1667, 0.8333, 0.1821], ["C", 0.0, 0.0, 0.1821], ["C", 0.1667, 0.3333, 0.1821], ["C", 0.3333, 0.6667, 0.1821], ["C", 0.3333, 0.1667, 0.1821], ["C", 0.5, 0.5, 0.1821], ["C", 0.6667, 0.8333, 0.1821], ["C", 0.5, 1.0, 0.1821], ["C", 0.6667, 0.3333, 0.1821], ["C", 0.8333, 0.6667, 0.1821], ["C", 0.8333, 0.1667, 0.1821], ["Si", 1.0, 0.5, 0.2243], ["Si", 0.1667, 0.8333, 0.2243], ["Si", 0.0, 0.0, 0.2243], ["Si", 0.1667, 0.3333, 0.2243], ["Si", 0.3333, 0.6667, 0.2243], ["Si", 0.3333, 0.1667, 0.2243], ["Si", 0.5, 0.5, 0.2243], ["Si", 0.6667, 0.8333, 0.2243], ["Si", 0.5, 1.0, 0.2243], ["Si", 0.6667, 0.3333, 0.2243], ["Si", 0.8333, 0.6667, 0.2243], ["Si", 0.8333, 0.1667, 0.2243], ["C", 0.1667, 0.6667, 0.2383], ["C", 0.3333, 0.0, 0.2383], ["C", 0.1667, 0.1667, 0.2383], ["C", 0.3333, 0.5, 0.2383], ["C", 0.5, 0.8333, 0.2383], ["C", 0.5, 0.3333, 0.2383], ["C", 0.6667, 0.6667, 0.2383], ["C", 0.8333, 0.0, 0.2383], ["C", 0.6667, 0.1667, 0.2383], ["C", 0.8333, 0.5, 0.2383], ["C", 0.0, 0.8333, 0.2383], ["C", 0.0, 0.3333, 0.2383], ["H", 0.1667, 0.6667, 0.2622], ["H", 0.3333, 0.0, 0.2622], ["H", 0.1667, 0.1667, 0.2622], ["H", 0.3333, 0.5, 0.2622], ["H", 0.5, 0.8333, 0.2622], ["H", 0.5, 0.3333, 0.2622], ["H", 0.6667, 0.6667, 0.2622], ["H", 0.8333, 0.0, 0.2622], ["H", 0.6667, 0.1667, 0.2622], ["H", 0.8333, 0.5, 0.2622], ["H", 0.0, 0.8333, 0.2622], ["H", 0.0, 0.3333, 0.2622], ["O", 0.8573, 0.4621, 0.7288], ["Zr", 0.5809, 0.1403, 0.8724], ["O", 0.8174, 0.1491, 0.6478], ["Zr", 0.5066, 0.2441, 0.6802], ["O", 0.3977, 0.3352, 0.7074], ["Si", 0.1556, 0.4879, 0.667], ["O", 0.2975, 0.2598, 0.8957], ["O", 0.5865, 0.5218, 0.7481], ["O", 0.8276, 0.1303, 0.9603], ["O", 0.0574, 0.4108, 0.8771], ["O", 0.6793, 0.2118, 0.6896], ["O", 0.0206, 0.4129, 0.6926], ["Zr", 0.0157, 0.5794, 0.8849], ["O", 0.2616, 0.6932, 0.8096], ["O", 0.3605, 0.1724, 0.6476], ["O", 0.63, 0.4727, 0.9192], ["Zr", 0.4152, 0.7515, 0.8799], ["Zr", 0.4595, 0.7529, 0.6858], ["O", 0.5791, 0.2051, 0.9156], ["O", 0.6551, 0.4499, 0.6952], ["O", 0.3456, 0.6792, 0.964], ["O", 0.5173, 0.7813, 0.741], ["N", 0.2039, 0.826, 0.9606], ["O", 0.7384, 0.8273, 0.832], ["O", 0.956, 0.3051, 0.7666], ["O", 0.1224, 0.9676, 0.6974], ["O", 0.7893, 0.1661, 0.8779], ["O", 0.5978, 0.2763, 0.8415], ["Si", 0.6958, 0.3684, 0.927], ["O", 0.5586, 0.9464, 0.8568], ["O", 0.5047, 0.4964, 0.6436], ["N", 0.1592, 0.88, 0.8137], ["O", 0.7946, 0.0188, 0.752], ["O", 0.2961, 0.8792, 0.7594], ["O", 0.1474, 0.5793, 0.754], ["Si", 0.2597, 0.1231, 0.8733], ["O", 0.3657, 0.0572, 0.883], ["O", 0.7751, 0.6674, 0.9607], ["O", 0.1636, 0.8423, 0.6466], ["Zr", 0.1337, 0.4025, 0.7324], ["O", 0.9631, 0.6951, 0.6846], ["Si", 0.0134, 0.9006, 0.9027], ["Zr", 0.8633, 0.478, 0.6852], ["O", 0.9827, 0.1497, 0.8541], ["O", 0.1577, 0.0217, 0.7657], ["O", 0.0228, 0.5109, 0.6463], ["O", 0.877, 0.9258, 0.9171], ["Zr", 0.2084, 0.125, 0.7257], ["O", 0.4842, 0.3654, 0.7956], ["Si", 0.6463, 0.9502, 0.7332], ["Zr", 0.7735, 0.0264, 0.8383], ["Si", 0.4005, 0.964, 0.7305], ["O", 0.7585, 0.4287, 0.7957], ["O", 0.0439, 0.5288, 0.964], ["Zr", 0.0939, 0.0346, 0.8244], ["O", 0.2741, 0.5427, 0.696], ["O", 0.9738, 0.7348, 0.9024], ["O", 0.6282, 0.7831, 0.6451], ["Si", 0.6021, 0.6627, 0.8305], ["O", 0.0157, 0.0527, 0.9638], ["N", 0.5457, 0.6767, 0.9196], ["N", 0.5806, 0.6427, 0.6938], ["O", 0.0813, 0.2023, 0.724], ["Si", 0.1508, 0.8703, 0.7758], ["N", 0.0838, 0.9825, 0.8696], ["O", 0.0064, 0.7222, 0.7669], ["N", 0.4627, 0.8801, 0.9185], ["O", 0.243, 0.7616, 0.8638], ["O", 0.6992, 0.3514, 0.963], ["Si", 0.9677, 0.242, 0.8814], ["O", 0.0064, 0.608, 0.8402], ["Si", 0.6256, 0.4003, 0.8168], ["O", 0.6754, 0.3474, 0.6459], ["O", 0.6408, 0.8494, 0.966], ["Si", 0.9042, 0.0612, 0.9391], ["Si", 0.0524, 0.8568, 0.67], ["O", 0.5031, 0.03, 0.9664], ["Zr", 0.3442, 0.6717, 0.7717], ["N", 0.6594, 0.951, 0.6955], ["Si", 0.5119, 0.7835, 0.9407], ["Si", 0.1666, 0.7404, 0.8307], ["Zr", 0.9271, 0.5079, 0.7682], ["Si", 0.4711, 0.4843, 0.7751], ["O", 0.1583, 0.0053, 0.9239], ["O", 0.1919, 0.6371, 0.9144], ["O", 0.395, 0.1023, 0.7169], ["Zr", 0.3698, 0.0027, 0.9331], ["O", 0.189, 0.3475, 0.964], ["O", 0.7441, 0.1162, 0.8031], ["O", 0.1628, 0.3597, 0.6477], ["O", 0.9872, 0.9433, 0.6489], ["O", 0.6573, 0.5476, 0.8346], ["O", 0.3549, 0.8458, 0.7044], ["Si", 0.6193, 0.5926, 0.9391], ["Si", 0.6367, 0.6412, 0.6593], ["O", 0.341, 0.1685, 0.9637], ["O", 0.497, 0.4972, 0.9651], ["Si", 0.6823, 0.0811, 0.6716], ["O", 0.2831, 0.1832, 0.839], ["N", 0.3146, 0.4637, 0.7612], ["Zr", 0.2219, 0.2218, 0.9363], ["O", 0.4801, 0.6461, 0.8536], ["O", 0.8421, 0.4262, 0.9083], ["O", 0.9575, 0.0808, 0.7992], ["O", 0.5241, 0.6326, 0.7966], ["O", 0.0064, 0.196, 0.9154], ["Si", 0.8688, 0.1377, 0.7786], ["O", 0.7842, 0.6527, 0.6449], ["Si", 0.1853, 0.6672, 0.949], ["O", 0.5316, 0.0035, 0.6487], ["O", 0.5637, 0.0373, 0.7437], ["O", 0.308, 0.6485, 0.6473], ["Si", 0.5478, 0.4945, 0.7132]]}, "definitions": "The barrier for holes is the channel's valence edge less the insulator's, and that for electrons is the insulator's conduction edge less the channel's. By our own rule, the glass's valence edge passes over one filled level for every 20 anions, which in oxides usually puts it 0.2 to 0.7 eV under the highest, and with nitrogen can put it further. Its conduction edge passes over up to as many empty levels that are spread over fewer than ten atoms.", "run_times": ["r²SCAN and HSE06 on the channel's crystal (8 atoms): 8 s on 16 vCPUs (Intel Xeon).", "melt, quench and vibrations of the glass with PET-MAD, 6 runs (110 atoms): 1,999 to 2,077 s each on 4 vCPUs (AMD EPYC).", "r²SCAN relaxation of the glass in the DFT code, 6 runs (110 atoms): 209 to 580 s each on 16 vCPUs (Intel Xeon).", "levels of the glass in the DFT code, once with HSE06 and twice with dielectric-dependent PBE0, 6 runs (110 atoms): 206 to 447 s each on 16 vCPUs (AMD EPYC, Intel Xeon).", "melt and quench of the insulator on the channel with PET-MAD, 10 runs (281 atoms): 1,031 to 1,779 s each on 16 vCPUs (AMD EPYC).", "r²SCAN relaxation of the stack in the DFT code, 10 runs (377 atoms): 197 to 498 s each on 16 vCPUs (AMD EPYC, Intel Xeon)."]}